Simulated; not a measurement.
{"formula": "BaVAs2O8", "space_group": "P2_1/c", "property": "altermagnetism and spin splitting", "method": {"name": "r²SCAN+U (U = 1 eV on V)", "program": "dft", "known_error": "Its classing of a given order agreed with a second analysis for all 137 antiferromagnets in our tests, so it is as sure as the calculated order and structure."}, "notes": ["These values belong to the calculated collinear order, which may well not be the real one, and another order would have others.", "The remaining notes are on the crystal's structure and ground state.", "A real form can lie above another if it is made at high pressure or temperature. DFT can also misrank two forms, as r²SCAN puts rutile above anatase, and hcp Co above bcc.", "r²SCAN+U can choose the wrong magnetic order, or give one to a crystal that really has none.", "A U can give moments to a compound with one d electron that really has none, as it does the metal SrVO₃, and VO₂, whose ions really pair."], "caution": "Some of these results are doubtful; see the notes after them.", "values": {"is_altermagnet": false, "largest_spin_moment_within_a_sphere_μB": 0.7, "best_other_order_less_best_altermagnet_meV_per_magnetic_atom": 0.0}, "structure": {"cell": {"a": 7.58, "b": 14.676, "c": 6.781, "beta": 115.24}, "sites": [["Ba", "4e", 0.1794, 0.1222, 0.2132], ["V", "4e", 0.4807, 0.6498, 0.7006], ["As", "4e", 0.1678, 0.6814, 0.8984], ["As", "4e", 0.279, 0.5368, 0.2777], ["O", "4e", 0.0436, 0.1962, 0.8105], ["O", "4e", 0.1138, 0.6093, 0.076], ["O", "4e", 0.1511, 0.5124, 0.4169], ["O", "4e", 0.242, 0.7176, 0.5232], ["O", "4e", 0.3562, 0.6213, 0.8892], ["O", "4e", 0.3445, 0.0442, 0.6467], ["O", "4e", 0.3666, 0.2295, 0.6816], ["O", "4e", 0.4808, 0.5987, 0.43]], "relaxed_in": "r²SCAN+U (U = 1 eV on V)", "starting_structure": "a measured one from the Crystallography Open Database"}, "ground_state": {"method": "r²SCAN+U", "program": "dft", "energy_above_hull_meV_per_atom": 9, "magnetic_order": "antiferromagnetic", "kind_of_order_is_decided_in_this_method": false}, "notes_on_the_results": {"notes": ["In the calculated order, spins are opposed in all of the V–V pairs at 4.49 Å and in all at 5.25 Å. The real crystal's pattern can be another.", "It isn't an altermagnet, since an inversion takes one spin's atoms to the other's, which makes the two spins' bands the same at every k-point. Of the orders that were searched, the best altermagnet lies within 0.5 meV per V of it, which is too close to rank. That compares the best order of each sort on the structure and k-points of the search's rougher runs, and so leaves out what each gains by relaxing.", "The remaining notes are on the crystal's structure and ground state.", "The crystal lies 9 meV per atom above another structure of this formula, one from Alexandria in space group C2/m.", "The magnetic order is undecided, since the lowest states are too close to rank with confidence.", "The gap depends on the order: in r²SCAN+U and on the same k-points, another state, with a net moment of 0.5 μB per formula unit, has a gap that is 0.13 eV narrower."]}}